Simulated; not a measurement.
{"formula": "Rb2NiMnCl6", "space_group": "R-3m", "property": "magnetic ground state among collinear orders", "method": {"name": "r²SCAN+U+rVV10 (U = 2.4 eV on Ni and 1.7 eV on Mn)", "program": "dft", "known_error": "On oxides and halides with a U in our tests, it told rightly whether a magnet has a net moment or is an antiferromagnet in 158 of 184, missed measured ordered moments by 0.3 μB on average, and gave an order to 10 of 11 that really have none. Its competing phases and elements may have used any of our builds. Put on one zero, their energies agreed within 0.13 meV per atom in nine of ten, but about one magnetic run in fifty ended in another state."}, "notes": ["The moments are spins alone, and a site's is that within a sphere whose radius is about 0.4 of its atom's shortest bond.", "A label such as Ni1 counts that element's sites, in the structure's order.", "In our tests on five chlorides and bromides, the gap in r²SCAN with a U was up to 1.5 eV too narrow."], "caution": "Some of these results are doubtful; see the notes after them.", "structure": {"cell": {"a": 6.982, "c": 34.898}, "sites": [["Rb", "6c", 0, 0, 0.1257], ["Rb", "6c", 0, 0, 0.2912], ["Ni", "3a", 0, 0, 0], ["Ni", "3b", 0, 0, 0.5], ["Mn", "6c", 0, 0, 0.4129], ["Cl", "18h", 0.161, 0.839, 0.4589], ["Cl", "18h", 0.1624, 0.8376, 0.04]], "relaxed_in": "r²SCAN+U+rVV10 (U = 2.4 eV on Ni and 1.7 eV on Mn)", "starting_structure": "a calculated one from the Alexandria database"}, "values": {"magnetic_order": "ferrimagnetic", "kind_of_order_is_decided_in_this_method": true, "net_moment_μB_per_formula_unit": 3.0, "magnetisation_T": 0.14, "site_moments_μB": {"Ni1": -1.63, "Ni2": -1.66, "Mn": 4.42}, "list_of_orders": [{"order": "the ground state's order (spins opposed in all of the Mn–Ni2 pairs at 3.04 Å and all of the Mn–Ni1 pairs at 4.92 Å)", "energy_meV_per_magnetic_atom": -55}, {"order": "spins opposed in half of the Mn–Ni2 pairs at 3.04 Å and all of the Mn–Ni1 pairs at 4.92 Å", "energy_meV_per_magnetic_atom": -53}, {"order": "spins opposed in none of the Mn–Ni2 pairs at 3.04 Å and all of the Mn–Ni1 pairs at 4.92 Å", "energy_meV_per_magnetic_atom": -52}, {"order": "parallel spins", "energy_meV_per_magnetic_atom": 0}]}, "ground_state": {"method": "r²SCAN+U+rVV10", "program": "dft", "energy_above_hull_meV_per_atom": 7}, "notes_on_the_results": {"notes": ["By their coarse meshes of k-points, the list's energies can be several meV off.", "Spins are opposed in all of the Mn–Ni2 pairs at 3.04 Å. The pairs that Cl bridges at over 140° are Mn–Cl–Ni at 4.90 Å (178°), all opposed.", "This is the lowest state found from 12 collinear starts. The list's distances and energies, per Ni or Mn atom, are from rougher runs with fewer k-points, on the structure relaxed from parallel spins. With the two compared states relaxed and with the full k-points, this state lies 56 meV per Ni or Mn atom below parallel spins. The list leaves out further states, from −40 up."]}}